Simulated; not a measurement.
{"formula": "CePtGa", "space_group": "Pnma", "property": "plasma frequency and Fermi velocity", "method": {"name": "r²SCAN", "program": "The DFT code and BoltzTraP2 26.3.1", "known_error": "In our tests on 28 metals, its plasma frequencies missed the measured ones by 13% in the median and were mostly too high, most of all in the magnets Fe and FeSn, at 1.7 and 2.6 times the measured."}, "notes": ["BoltzTraP2 interpolated the bands from 2565 irreducible k-points. The sums over the Fermi surface are at 300 K, without spin–orbit coupling. The plasma frequency is Drude's, unscreened. All electrons are taken to have one mean free path λ, which isn't calculated. Correlations that make electrons heavier are left out.", "These are the figures of the magnetic order that is given, and can change much with that order.", "Where Ce's 4f states lie at the Fermi level, their correlation can make the real velocity and plasma frequency far lower.", "The remaining notes are on the crystal's structure and ground state.", "r²SCAN leaves the 4f electron of trivalent Ce at the Fermi level, which can make an insulator a metal. A partly filled 4f shell has several states in r²SCAN, and a calculation can end in one that is up to 0.1 eV per atom above the lowest.", "r²SCAN can give a metal moments that are too large, or that the real one lacks, and can choose the wrong order."], "caution": "The crystal's structure or ground state is in some doubt; see the notes after the results.", "values": {"plasma_frequency_eV": 2.59, "rms_fermi_velocity_1e5_m_per_s": 2.44, "resistivity_times_mean_free_path_1e-16_ohm_m2": 22.4, "lowest_plasma_frequency_eV": 2.34, "highest_plasma_frequency_eV": 2.77, "resistivity_times_mean_free_path_along_best_axis_1e-16_ohm_m2": 19.5, "resistivity_times_mean_free_path_along_worst_axis_1e-16_ohm_m2": 27.1, "spin_polarisation_of_current_percent": -30}, "structure": {"cell": {"a": 7.143, "b": 4.497, "c": 7.752}, "sites": [["Ce", "4c", 0.0195, 0.25, 0.2], ["Pt", "4c", 0.2812, 0.25, 0.9045], ["Ga", "4c", 0.1692, 0.25, 0.5771]], "relaxed_in": "r²SCAN", "starting_structure": "a calculated one from the Materials Project"}, "ground_state": {"method": "r²SCAN", "program": "dft", "energy_above_hull_meV_per_atom": 0, "magnetic_order": "ferromagnetic", "kind_of_order_is_decided_in_this_method": false}, "notes_on_the_results": {"notes": ["The plasma frequency is 2.77 eV along b, 2.63 along a and 2.34 along c, with a root mean square of 2.59.", "The resistivity times λ is 19.5 × 10⁻¹⁶ Ω m² along b, 21.7 along a and 27.1 along c, with a harmonic mean of 22.4.", "The mean plasma frequency is 1.53 eV for the majority spin and 2.09 eV for the minority spin, which add in squares. In these sums the two spins have 0.65 and 0.24 states per eV and atom, with root-mean-square velocities of 1.69 and 3.78 × 10⁵ m/s. With one relaxation time, the current's spin polarisation is 30%, in favour of the minority spin.", "The remaining notes are on the crystal's structure and ground state.", "Learned potentials relaxed some other structures of this formula and put them higher, and DFT didn't calculate them, so one may still be lower.", "The magnetic order is undecided, since the lowest states are too close to rank with confidence."]}, "run_times": {"this_property": ["r²SCAN single point with band energies, 14 runs (12 atoms, 360 k-points, spin-polarised): from 2.1 min (bands at 69 k-points) to 4.4 min (bands at 513 k-points) on 16 vCPUs (AMD EPYC), summing to 45 min.", "BoltzTraP2, band interpolation and Boltzmann transport, 5 runs (12 atoms): from 4 s (19 bands, 69 irreducible k-points) to 45 s (20 bands, 2,565 irreducible k-points) on 4 vCPUs, summing to 71 s.", "Together these used 12 vCPU-hours."]}}